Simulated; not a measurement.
{"formula": "Ni3Ga", "space_group": "P6_3/mmc", "property": "magnetocrystalline anisotropy and orbital moments", "method": {"name": "r²SCAN with spin–orbit coupling, in the projected form, by second variation, summed by tetrahedra, without the spins' canting", "program": "dft", "known_error": "On 20 ferromagnetic metals in our tests, given their measured structures and orders, it had the measured easy direction for 16 and the anisotropy constant within a factor of two for 10, but another order can reverse its sign. r²SCAN has no unique form for spins that can tilt. On 60 random magnets with small cells, in the DFT code but with smearing, older PAW data and coarser k-meshes, the spin–orbit part in its multicollinear form, which we trust less, differed from the projected form's by a median of 21%, and had the other sign for 6."}, "notes": ["The anisotropy is for 0 K, and includes the dipolar energy. We haven't tested the orbital moments against measurements."], "caution": "The crystal's structure or ground state is in some doubt; see the notes after the results.", "structure": {"cell": {"a": 5.038, "c": 4.038}, "sites": [["Ni", "6h", 0.8358, 0.6716, 0.25], ["Ga", "2c", "1/3", "2/3", 0.25]], "relaxed_in": "r²SCAN", "starting_structure": "a calculated one from the Open Quantum Materials Database"}, "values": {"anisotropy_constant_MJ_per_m3": 0.35, "anisotropy_energy_meV_per_magnetic_atom": 0.032, "easy_axis": "[210]", "hard_axis": "c", "direction_is_clear_of_the_k_point_error": true, "orbital_moments_μB": {"spins along [210]": {"Ni": 0.025}, "spins along b": {"Ni": 0.025}}}, "ground_state": {"method": "r²SCAN", "program": "dft", "energy_above_hull_meV_per_atom": 14, "magnetic_order": "antiferromagnetic", "kind_of_order_is_decided_in_this_method": false}, "notes_on_the_results": {"notes": ["In the calculated order, spins are parallel out to 2.48 Å, and opposed in 2/3 of the Ni–Ni pairs at 2.56 Å and in none at 3.51 Å. The real crystal's pattern can be another.", "Spin–orbit coupling is added to the collinear state by second variation. In r²SCAN the spin moments within atomic spheres are Ni ±0.41 and ±0.35 μB.", "The easiest direction is [210]. Spins along b cost 0.0325 meV per magnetic atom more, and along c, the hardest, 0.0625. The barrier between the first two is K = 0.352 MJ/m³, to within about 0.020 from the k-points and how they are summed. The order has less symmetry than the crystal, and this is for the domain whose spins are reversed by the shortest step along [110] and kept by that along b.", "In meV per magnetic atom, the energy along b less that along [210] is made of +0.0330 from spin–orbit coupling in second variation with smearing, +0.0020 from removing the smearing and −0.0025 from the dipolar fields between the atoms (without a sample's shape). Half the change in each element's spin–orbit energy is Ni +0.0306, Ga +0.0025. That splits what two elements cause together equally between them, and would add up to the first part if second order were exact.", "Orbital moments are means over a site's atoms, projected on orthogonalised (Löwdin) atomic orbitals, in second variation, and positive where parallel to the atom's spin.", "The dipolar part is summed over the spin density of the run without spin–orbit coupling. It leaves out each atom's field on itself, taking an atom to be all the points that lie nearest to it.", "In its projected form, r²SCAN sees the spin density only along the direction that is being tested, so a tilt of the spins away from that direction has no exchange field. Symmetry lets the spins cant when they lie along some of these directions. The projected form leaves out the energy of that canting, which can exceed the whole anisotropy, and reverse its sign.", "The finest k-mesh has 2,048 points. The directions' energies are summed on it by tetrahedra, which have no smearing but converge more slowly with the k-mesh. The density, the spin and orbital moments and the elements' shares have a Gaussian smearing of 0.1 eV. The PAW data and the cutoff, of 528 eV, are the defaults of the DFT code.", "The remaining notes are on the crystal's structure and ground state.", "The crystal lies 14 meV per atom above another structure of this formula, one from the Materials Project in space group Pm-3m.", "The magnetic order is undecided, since the lowest states are too close to rank with confidence. DFT often gives a metal weak moments that the real one lacks, so this one's may not be real.", "In its magnetic order, a distortion strains the crystal by up to 0.3%, which is averaged out in the structure that is given."]}, "run_times": {"this_property": ["r²SCAN single point (16 atoms, 256 k-points, spin-polarised): 19 s on 8 vCPUs (Intel Xeon).", "NumPy and SciPy, dipolar sum over the spin density: 4 s on 8 vCPUs (Intel Xeon).", "r²SCAN single point with force-theorem magnetic anisotropy, continued from the converged state (16 atoms, 256 k-points, 2,048-point k-mesh for the non-self-consistent bands, spin-polarised): 4.5 min on 8 vCPUs (Intel Xeon).", "Together these used 39 vCPU-minutes."]}}